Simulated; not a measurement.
{"step": "SiBr2N(CH3)2* → SiBrN(CH3)2* + Br*", "face": "TiSi(210)", "about": "Part of a network of reactions for the thermal atomic layer deposition of TiSi on itself. The slab was cut from the crystal at rev-vdW-DF2's lattice (a = 6.520, b = 3.632, c = 4.994 Å), and is 8.2 Å thick, with its lowest 56% of atoms held and Si outermost. In rev-vdW-DF2 it had the lowest surface energy of 38 endings of 9 low-index faces that aren't polar, each in its smallest cell, at chemical potentials midway between those of the film's equilibria with its two neighbouring solids. In rev-vdW-DF2's tests of this slab with Cl, CO and an adatom, a finer k-mesh than the energies' moved an energy of adsorption by up to 0.005 eV (0.3%), a wider cell (where the site was the same) by 0.006 eV (0.4%), and more held layers by 0.03 eV (1.6%), where the percentages are of those energies' mean size.", "method": "Plane-wave PAW DFT in our DFT code. rev-vdW-DF2 made the structures and vibrations, from starts that learned potentials proposed, and r²SCAN+rVV10, optB88-vdW and RPBE are single points on those structures. optB88-vdW is close kin to rev-vdW-DF2, so their agreement shows little, and RPBE has no dispersion, so it binds large fragments too weakly. A star marks what is adsorbed. Each fragment is alone in its cell on a clean face, where a film that grows is crowded and rough. Energies are electronic, with no zero-point energy unless they say so. The slab is Ti32Si32, with its lowest 36 atoms held, in a cell of 0.97 nm² by 27.5 Å, with a dipole correction. Its k-mesh is 2×2 shifted for structures and 3×3 shifted for energies, which are extrapolated from a Gaussian smearing of 0.2 eV. Each energy had a search for lower electronic states. rev-vdW-DF2's also tested for a magnet, and the other methods have spin only where it found one. Wavenumbers are with the slab held still, so by the reduced mass the stretch of a bond to one of its atoms is too low, by up to about half where that atom is much the lighter. Reactants and products are each at their lowest found, and apart, from runs that aren't among those timed here. Atoms count as bonded within 1.22 times the sum of their covalent radii plus 0.1 Å, and hollows of different stacking aren't told apart.", "search": "The learned potential PET-MAD began 18 scans and 40 guesses with the bonds half made, and refined the lowest, which it also tried at 24 other places. Another learned potential climbed from 32 copies of the lowest tops. DFT tried 3 of the lowest paths, and a lower one may exist. Moves between sites and conformers are taken to be faster than the step. One calculator jumped between all these structures, which is the likely cause of any warning on its trajectory's energy.", "known_errors": ["Against 15 barriers of small molecules on Ru, Rh, Ir and NiAl, derived from measurements (three are those of functionals that match molecular beams, one of them RPBE), the mean absolute error was 0.41 eV (46% of the mean size) in rev-vdW-DF2, 0.50 (55%) in r²SCAN+rVV10, 0.35 (39%) in optB88-vdW and 0.16 (18%) in RPBE. On average rev-vdW-DF2 put the 7 from the gas 0.56 eV (77%) too low, the 5 splittings on the surface 0.29 eV (31%) too low and the 3 recombinations 0.28 eV (22%) too high. In rev-vdW-DF2, 29 differences between them of over 0.2 eV (0.87 on average) were 58% off, and 86% had the right sign. So rev-vdW-DF2 missed our pass mark (0.2 eV and 25%, with differences under 50% off and 85% right in sign). RPBE met it. Trends between faces are barely tested. No measured case had a halogen, a precursor or a large ligand, or was on Mo or a silicide.", "A random 162 steps were searched again on PET-MAD alone, about three times as hard and from another seed. In rev-vdW-DF2 its top was over 0.1 eV lower (about 14% of a typical barrier) in 24, and that much higher in 11. Only 10 of the lower ones were converged saddles that lead to the products, and those were at most 0.5 eV lower.", "As a test of the program alone, VASP made r²SCAN+rVV10 single points on the same structures for 1099 steps of smaller fragments without spin. Its barriers differed from our DFT code's by a mean 0.004 eV (0.6% of their mean size), and by at most 0.03."], "outcome": "The top is a saddle that was converged on DFT's forces, with a negative curvature along its mode. DFT relaxations from its two sides gave the structures before and after it. Those could stop at 0.05 eV/Å, so either may be a shelf and no true minimum.", "top_above_the_reactants_eV": {"rev-vdW-DF2": 0.0, "r²SCAN+rVV10": 0.01, "optB88-vdW": 0.0, "RPBE": 0.0, "range": "0.01 eV, of values near zero (0.01 eV without RPBE)"}, "reaction_energy_eV": {"rev-vdW-DF2": -0.28, "r²SCAN+rVV10": -0.24, "optB88-vdW": -0.28, "RPBE": -0.12, "range": "0.16 eV, 70% of their mean size (0.04 eV without RPBE)", "signs": "agree"}, "rates": {"about": "By transition-state theory, at kT/h over the highest in free energy of the top and the two sides, with no tunnelling, diffusion or count of equivalent paths. Where two fragments meet, a constant is per site, and is to be multiplied by both coverages. The adsorbate's atoms vibrate harmonically on a rigid slab, with imaginary modes and those under 50 cm⁻¹ raised to that, which understates the entropy of what is loosely bound.", "°C": [200, 300, 400], "forward": {"rev-vdW-DF2_zero_point_change_to_the_top_eV": 0.0, "rev-vdW-DF2_prefactor_over_the_top_at_300_°C_per_s": "2.2e+12", "log10_rate_constant_per_s": {"rev-vdW-DF2": [12.3, 12.3, 12.3], "r²SCAN+rVV10": [12.2, 12.3, 12.3], "optB88-vdW": [12.4, 12.4, 12.4], "RPBE": [12.4, 12.4, 12.4], "range": [0.2, 0.1, 0.1], "range_without_RPBE": [0.2, 0.1, 0.1]}}, "backward": {"rev-vdW-DF2_zero_point_change_to_the_top_eV": -0.02, "rev-vdW-DF2_prefactor_over_the_top_at_300_°C_per_s": "1.4e+13", "log10_rate_constant_per_s": {"rev-vdW-DF2": [10.4, 10.9, 11.2], "r²SCAN+rVV10": [10.6, 11.1, 11.4], "optB88-vdW": [10.5, 11.0, 11.3], "RPBE": [12.1, 12.3, 12.5], "range": [1.7, 1.4, 1.3], "range_without_RPBE": [0.2, 0.2, 0.2]}}}, "in_rev-vdW-DF2": {"apart": {"SiBr2N(CH3)2*": "Si to 1 Ti; Br to 1 Ti (×2)", "Br*": "Br to 1 Ti", "SiBrN(CH3)2*": "N to 1 Ti; Si to 1 Si and 2 Ti; Br to 1 Ti"}, "along_the_path": {"before": {"eV_against_the_top_on_the_structures_mesh": 0.0, "parting_Si10–Br11_Å": 2.63, "bonded": "Si to 1 Ti; Br to 1 Ti (×2)"}, "top": {"eV_against_the_top_on_the_structures_mesh": 0.0, "parting_Si10–Br11_Å": 2.89, "bonded": "Si to 1 Ti; Br to 1 Ti (×2)"}, "after": {"eV_against_the_top_on_the_structures_mesh": -0.03, "parting_Si10–Br11_Å": 3.6, "bonded": "Si to 1 Si and 1 Ti; Br to 1 Ti (×2)"}}, "at_the_top": {"bonds_to_the_slab_Å": {"Si10–Ti(s)": [2.46], "Br11–Ti(s)": [2.56], "Br12–Ti(s)": [2.7]}, "own_bonds_Å": {"C1–N5": 1.46, "N5–C6": 1.46, "N5–Si10": 1.72, "Si10–Br11": 2.89, "Si10–Br12": 2.44}, "bader_charge_e": -0.73, "bader_charges_e": {"C1": 0.34, "N5": -1.44, "C6": 0.35, "Si10": 1.17, "Br11": -0.57, "Br12": -0.61}, "work_function_eV": {"clean": 4.59, "with_it": 4.28}, "d_band_centre_of_the_bonded_atoms_when_clean_eV": 1.03, "largest_move_of_a_slab_atom_Å": 0.24, "wavenumbers_cm-1": "31i 42 47 53 74 85 100 108 119 145 165 177 210 236 289 357 393 659 962 1038 1072 1119 1145 1254 1370 1410 1414 1432 1437 1459 2870 2902 2926 2945 2951 3043", "structure_Å": "C1 0.00 0.00 2.91; H2 0.62 -0.87 3.17; H3 0.25 0.33 1.89; H4 0.26 0.83 3.58; N5 -1.43 -0.29 3.02; C6 -1.84 -0.52 4.39; H7 -1.65 0.37 5.01; H8 -1.29 -1.37 4.83; H9 -2.92 -0.75 4.44; Si10 -2.33 -0.68 1.61; Br11 -2.75 -3.44 2.35; Br12 -4.59 -0.14 2.35; Ti(s) -1.95 -0.68 -0.83; Ti(s) -2.58 -3.81 -0.18; Ti(s) -4.83 0.58 -0.24"}}, "run_times": ["a search for a fragment's poses with the learned potential PET-MAD (76 atoms): 537 s on 16 vCPUs (AMD EPYC).", "a search for a step's saddles with the learned potential PET-MAD (76 atoms): 478 s on 16 vCPUs (AMD EPYC).", "rev-vdW-DF2 search for a saddle and its ends in our DFT code, with the learned potential PET-MAD choosing the steps (76 atoms): 764 s on 16 vCPUs (Intel Xeon).", "rev-vdW-DF2 relaxation of a slab in our DFT code (64 atoms): 52 s on 16 vCPUs (Intel Xeon).", "rev-vdW-DF2 single point on a slab in our DFT code, with a search for lower electronic states, 3 runs (64 to 76 atoms): 33 to 527 s each on 16 vCPUs (AMD EPYC, Intel Xeon).", "r²SCAN+rVV10 single point on a slab in our DFT code, with a search for lower electronic states, 2 runs (64 to 76 atoms): 89 to 220 s each on 16 vCPUs (AMD EPYC).", "optB88-vdW single point on a slab in our DFT code, with a search for lower electronic states, 2 runs (64 to 76 atoms): 43 to 51 s each on 16 vCPUs (AMD EPYC, Intel Xeon).", "RPBE single point on a slab in our DFT code, with a search for lower electronic states, 2 runs (64 to 76 atoms): 29 to 33 s each on 16 vCPUs (AMD EPYC).", "searches for saddles and their ends with a learned potential, and not DFT (76 atoms): 22 s on one shared H100.", "rev-vdW-DF2 force constants of an adsorbate by finite differences in our DFT code, 2 runs (76 atoms): 469 to 1,678 s each on 16 vCPUs (AMD EPYC, Intel Xeon)."]}